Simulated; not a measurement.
{"what": "Modifying a surface, as before an etch: added HCl, on bare monoclinic ZrO₂(-111)", "coverage": "4 HCl molecules in the cell, which is 3.0 per nm², or 4/3 for each (1×1) cell of the unreconstructed face", "series": "The coverage changes, through 1, 2, 4, 7, 9 and 14 in the cell.", "method": "Plane-wave PAW DFT in our DFT code, with a smooth cutoff centred on 570 eV, a Γ-centred 2×2 mesh, a dipole correction, and Gaussian smearing of 0.02 eV, extrapolated to zero. Slabs and gases were relaxed in r²SCAN+rVV10. RPBE, rev-vdW-DF2 and HSE06 are single points on the r²SCAN+rVV10 structures and lattice, and of those only rev-vdW-DF2 has dispersion. The cell keeps the untreated lattice, so a modified layer can be strained. Energies have no zero-point, thermal or spin–orbit terms, and none is a barrier. Each slab's energy had a search for lower electronic states, spin-polarised ones included (a lighter one in HSE06). Each gas is the lowest of a few shapes, in each functional's own lowest spin, which needn't be the measured ground state.", "starting_surface": "Zr₃₆O₇₂, over 133.1 Å². The slab was cut from the bulk crystal, with 3 trilayers, of which the lowest is held. Its back is bare and relaxed.", "search": "Basin hopping with short anneals, on the learned potentials PET-MAD-XS and PET-MAD-S (1.6), which have no spin, tried 7,588 structures, with the added atoms on the surface, in its bonds and beneath it. The lowest structures on like materials, at a neighbouring coverage (after a further search) and with other added elements were also tried here, first on a learned potential. The structure shown was missed by this coverage's own search, and made from the lowest with another element in the added one's place. The surface's own atoms could move, but none was added or lost. A structure didn't count if a molecule had come off (but for a hydride that hydrogen bonds hold), if two like added atoms had bonded, if one lay among the held atoms, or if it stood over 6 Å above the starting top. DFT calculated 17 of them and relaxed 17, with PET-MAD-S choosing the optimiser's steps. The lowest in this cell needn't be the real surface's form, nor one that it can reach.", "known_errors": "This surface's values haven't been checked against measurements. On elemental metals, r²SCAN+rVV10 overbound 14 measured adatoms by a mean 12% of their bonds (0.41 eV), and RPBE erred by 5%. Against nine measured enthalpies of reactions among main-group gases, the bare electronic energies were off by a mean 2% (0.16 eV) in r²SCAN+rVV10, 8% in RPBE, 5% in rev-vdW-DF2 and 2% in HSE06. Against four of tungsten's fluorides, which also lack spin–orbit coupling, r²SCAN+rVV10 overbound by a mean 7% (0.9 eV). Removal energies haven't been checked against measurements, and aren't etch rates. They can jump by several eV between coverages, with how well the hole heals. Of about 1,600 whose remaining atoms another calculation also reached, a fifth were over 10% lower with the rest in its lowest known form. RPBE's removal energies can be far below the others'. In one test each on Si, TiN and HfO₂, relaxing the slabs in RPBE at its own volume raised them by 1, 5 and 19% (up to 0.65 eV), which closed under a fifth of that difference. A second search, twice as hard and from another seed, ended over 0.05 eV a cell above or below the first in 3 of 78 plain overlayers, and in 33 of 76 rebuilt layers. Those 33 differed by a median 3% of the mean reaction energy (0.04 eV), and four by over 10%. On the same structures and one k-point, VASP differed from our DFT code by a mean 0.7% in both 173 reaction energies (0.01 eV) and 100 removal energies (0.03 eV). Lower structures can still have been missed. A rebuilt layer's shift of levels depends on the structure that its search ended in, which all the methods share. In 76 such layers a second search moved it by a mean 22% (0.24 eV) in r²SCAN+rVV10, and by up to 2 eV, with a change of sign. It moved 78 plain overlayers' shifts by a mean 4%, and seven of those by 0.05 to 0.5 eV.", "lowest_structure_in_r²SCAN+rVV10": "Back bonds broken in the cell: 2. Added atoms that lie beneath a neighbour, other than H on N, O or a halogen: 0. Still whole: 0 of the 4 HCl. New bonds among the surface's own atoms: 1 Zr–O. Formed, and still on the surface: 1 H₂O (1 bonded to an atom of the surface).", "reaction_energies_eV (negative is downhill)": [{"reaction": "HCl(g) → HCl(surface, split or whole)", "mean_from_the_starting_surface": {"r²SCAN+rVV10": -1.98, "RPBE": -1.06, "rev-vdW-DF2": -1.73, "HSE06": -1.63}, "methods_on_its_sign": "they agree", "mean_from_2_to_4_in_the_cell": {"r²SCAN+rVV10": -1.81, "RPBE": -0.95, "rev-vdW-DF2": -1.58, "HSE06": -1.48}}], "taking_off_an_atom": {"about": "The energy to take one atom of the surface into the gas, alone or with ligands from within 5 Å. PET-MAD-S ranked up to 12 unlike atoms that have enough within that reach, mostly with only their own and the nearest others, and DFT relaxed what the easiest of those left behind. That had no further search, so each value is an upper bound on its reaction's energy in this cell. A lone atom was taken from a modified site. Bonds and moves are net changes, since a like atom can drop into the hole. Only these products were tried.", "from_this_surface": [{"leaves_as": "H₂O(g)", "its_unpaired_electrons_in_r²SCAN+rVV10": 0, "energy_eV": {"r²SCAN+rVV10": 1.34, "RPBE": 0.73, "rev-vdW-DF2": 1.2, "HSE06": 1.05}, "methods_on_the_sign": "they agree", "bonds_cut": {"Zr–O": 1}, "its_ligands": "It had 2 of its 2 ligands already.", "atoms_tried": 11, "largest_move_of_the_rest_Å": 0.39}]}, "the_modified_layer": {"about": "All in r²SCAN+rVV10, as means over each group. For the surface's own atoms, two numbers are the values before and after the modification. Bonds are judged by distance. A back bond joins two of the starting surface's atoms, other than H and terminal groups, and counts as broken once it's 25% longer or another atom has gone into it. ICOHP (more negative for a stronger covalent bond, and not a bond energy) and the bond order ICOBI come from our DFT code's own, still provisional projection, and compare only between bonds of the same elements. Bader's charges are left out where their basins are in doubt. Löwdin's depend on the projection, and show only trends.", "added_atoms": [{"atoms": "3 Cl, bonded to 1 Zr", "height_over_those_Å": 2.28, "Bader_charge_e": -0.73, "Löwdin_charge_e": -0.44, "Cl–Zr": {"length_Å": 2.591, "ICOHP_eV": -3.26, "ICOBI": 0.52}}, {"atoms": "1 Cl, bonded to 2 Zr", "height_over_those_Å": 1.94, "Bader_charge_e": -0.7, "Löwdin_charge_e": -0.35, "Cl–Zr": {"length_Å": 2.637, "range_Å": [2.59, 2.68], "ICOHP_eV": -2.89, "ICOBI": 0.45}}, {"atoms": "4 H, bonded to 1 O", "height_over_those_Å": 0.47, "Bader_charge_e": 0.61, "Löwdin_charge_e": 0.41, "H–O": {"length_Å": 0.97, "ICOHP_eV": -9.1, "ICOBI": 0.76}}], "lowest_and_highest_added_atom_over_the_starting_top_Å": [0.68, 1.28], "mean_distance_to_the_nearest_like_added_atom_Å": {"H": 3.36, "Cl": 4.11}, "the_surface's_atoms": [{"atoms": "2 O, bonded to 1 H of the added atoms", "rise_Å": 0.09, "Bader_charge_e": [-1.22, -1.29], "change_of_Löwdin_charge_e": -0.07, "back_bonds_an_atom": {"before": 2.0, "kept": 2.0}, "kept_back_bonds": {"to": "Zr", "length_Å": [1.979, 2.167], "ICOHP_eV": [-6.47, -4.0], "ICOBI": [0.952, 0.511]}}, {"atoms": "1 O, bonded to 2 H of the added atoms", "rise_Å": 1.09, "Bader_charge_e": [-1.21, -1.22], "change_of_Löwdin_charge_e": 0.01, "back_bonds_an_atom": {"before": 2.0, "kept": 0.0, "broken": 2.0, "new": {"Zr": 1.0}}}, {"atoms": "5 Zr, bonded to 1 Cl of the added atoms", "rise_Å": 0.02, "Bader_charge_e": [2.65, 2.64], "change_of_Löwdin_charge_e": -0.06, "back_bonds_an_atom": {"before": 6.2, "kept": 5.8, "broken": 0.4}, "kept_back_bonds": {"to": "O", "length_Å": [2.15, 2.153], "ICOHP_eV": [-4.16, -4.09], "ICOBI": [0.555, 0.543]}}], "broken_back_bonds_in_the_cell": 2}, "levels_eV": {"about": "The edges are the highest filled and lowest empty levels on the mesh, from the vacuum over the top face. The whole slab's are often states of its untreated back, so the upper half's take only levels with a third or more of their weight above about the starting slab's middle, and can jump by 1 eV or more as a level crosses that share. They are a thin slab's, which may be surface states, and aren't the bulk's ionisation energy or electron affinity.", "edges": {"r²SCAN+rVV10": {"before": {"whole_slab": [-6.85, -2.73], "upper_half": [-6.86, -2.73]}, "after": {"whole_slab": [-7.21, -3.12], "upper_half": [-7.34, -3.12]}}, "HSE06": {"before": {"whole_slab": [-7.54, -2.34], "upper_half": [-7.55, -2.34]}, "after": {"whole_slab": [-7.91, -2.74], "upper_half": [-7.99, -2.74]}}}, "rise_of_the_vacuum_level_over_the_held_atoms'_potential": {"r²SCAN+rVV10": 0.36, "RPBE": 0.41, "rev-vdW-DF2": 0.32, "HSE06": 0.36}}, "other_structures": {"others_that_r²SCAN+rVV10_relaxed_to_within_0.01_to_0.2_eV_a_cell": 4, "some_with_other_sites_or_bonds (which needn't be the next lowest)": [{"r²SCAN+rVV10_energy_above_this_one_eV_a_cell": 0.11, "added_atoms": "4 H bonded to 1 O; 2 Cl bonded to 1 Zr; 2 Cl bonded to 2 Zr. Broken bonds of the surface's own: 0."}]}, "structure": {"about": "Relaxed in r²SCAN+rVV10, in Cartesian Å, and without its 63 deepest atoms.", "cell": [[11.97, 0.0, 0.0], [-4.981, 11.115, 0.0], [0.0, 0.0, 28.0]], "added": ["H 5.11 4.53 12.09", "H 6.01 3.27 12.08", "Cl 8.11 3.01 11.86", "Cl -3.23 10.76 11.71", "Cl 2.49 7.10 11.70", "H 1.03 9.43 11.65", "H 0.36 2.00 11.64", "Cl 6.78 6.37 11.48"], "others": ["O 5.09 3.58 11.89", "O 1.07 10.04 10.90", "O 0.41 2.61 10.90", "O -2.30 5.46 10.26", "O 4.02 9.23 10.24", "O 3.37 1.76 10.23", "O -1.52 9.01 10.09", "O 9.82 1.62 10.03", "O 4.11 5.38 10.03", "O 0.17 5.26 9.98", "O 5.83 1.52 9.92", "O 6.47 8.97 9.91", "Zr -0.58 11.02 9.88", "Zr 5.00 7.37 9.88", "Zr -1.23 3.60 9.87", "Zr 4.57 3.37 9.67", "Zr -1.08 7.05 9.57", "Zr 5.25 10.77 9.54", "Zr 7.72 2.08 9.49", "Zr -3.58 9.50 9.48", "Zr 2.06 5.81 9.47", "O 6.57 3.94 9.33", "Zr 1.55 1.78 9.25", "Zr 2.19 9.22 9.25", "O 0.87 7.64 9.23", "Zr 7.89 5.48 9.21", "O 0.22 0.22 9.20", "O 2.47 3.79 8.90", "O -3.18 7.49 8.87", "O 8.11 0.09 8.85", "O 8.99 3.66 8.64", "O -2.31 11.05 8.64", "O 3.31 7.41 8.63", "O 6.14 6.59 8.41", "O 0.48 10.32 8.34", "O -0.16 2.95 8.33", "O 4.53 2.92 7.64", "O -1.15 6.58 7.62", "O 5.17 10.30 7.60", "O 1.67 5.70 7.29", "O -3.98 9.40 7.28", "O 7.32 2.00 7.28", "O 1.80 1.89 7.09", "O 8.11 5.59 7.09", "O 2.45 9.31 7.07"]}, "run_times": ["r²SCAN+rVV10 relaxation of the starting surface in our DFT code, with other functionals' single points (108 atoms): 527 s on 16 vCPUs (AMD EPYC).", "r²SCAN+rVV10 relaxations of a gas in our DFT code, with other functionals' single points, 2 runs (2 to 3 atoms): 291 to 800 s each on 8 vCPUs (AMD EPYC).", "relaxations with the treatment undone, on the learned potential PET-MAD-S (1.6): 33 s on 16 vCPUs (AMD EPYC 9755).", "HSE06 single points in our DFT code, from r²SCAN+rVV10's states (108 atoms): 49 s on one H200.", "basin hopping on the learned potentials PET-MAD-XS and PET-MAD-S (1.6), 3 runs (116 atoms): 1,758 to 2,010 s each on 16 vCPUs (AMD EPYC, Intel Xeon).", "r²SCAN+rVV10 relaxations of a coverage's candidates in our DFT code, with other functionals' single points, 2 runs (116 atoms): 811 to 8,479 s each on 16 vCPUs (AMD EPYC, Intel Xeon).", "relaxations with a learned potential, and not DFT, 3 runs (116 atoms): 2 to 3 s each on one shared H100.", "r²SCAN+rVV10 relaxations of the surfaces that products leave behind, in our DFT code, with other functionals' single points (113 atoms): 1,319 s on 16 vCPUs (Intel Xeon).", "HSE06 single points in our DFT code, from r²SCAN+rVV10's states (116 atoms): 91 s on one H100."]}